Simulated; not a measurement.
{"formula": "Pt0.952Ti0.048Se2", "space_group": "P-3m1", "property": "random alloy", "of": {"alloy": "Pt1-xTixSe2", "x": 0.048}, "method": {"name": "r²SCAN+rVV10 on a special quasirandom cell of 63 atoms, at 0 K and without the entropy of mixing", "program": "The DFT code, and icet 4.0 for the arrangement", "known_error": "We have no test on such alloys, and in our tests on eight alloys of two metals, the mixing energy missed the measured or fitted one by 17 meV per atom on average, and by 48 in Cu–Au."}, "notes": ["In our tests two codes' mixing energies differed by up to 1.3 meV per atom, which here would be 0.09 eV in the interaction parameter.", "The cell holds a single Ti atom, so it shows an isolated impurity and no clusters.", "The distances are means over each shared site's 6 nearest atoms.", "The formation energy is relative to fcc Pt, ω-Ti (lower in r²SCAN+rVV10 than its usual form) and trigonal Se."], "caution": "Some of these results are doubtful; see the notes after them.", "structure": {"cell": {"a": 3.709, "c": 5.414}, "sites": [[{"Pt": 0.952, "Ti": 0.048}, "1a", 0, 0, 0], ["Se", "2d", "1/3", "2/3", 0.244]], "relaxed_in": "r²SCAN+rVV10", "starting_structure": "one between the relaxed PtSe2 and TiSe2, both begun in the structure of PtSe2, which is a measured one from the Crystallography Open Database"}, "values": {"mixing_energy_meV_per_atom": 10.7, "interaction_parameter_eV_per_shared_site": 0.706, "formation_energy_eV_per_atom": -0.473, "net_spin_moment_μB_per_atom": 0.0, "density_g_per_cm3": 8.91, "volume_Å3_per_atom": 21.5, "volume_above_vegards_law_percent": 1.3, "mean_nearest_neighbour_distances_Å": {"Pt–Se": 2.51, "Ti–Se": 2.58}}, "ground_state": {"method": "r²SCAN+rVV10", "program": "dft", "energy_above_hull_meV_per_atom": 11}, "notes_on_the_results": {"notes": ["TiSe2 keeps this space group, but differs much from PtSe2 in its atoms' places or its cell's shape, and the mixing energy and Vegard's law are taken from that form.", "The mixing energy takes the end members on the cell's own k-points, and would be 10.7 meV per atom with them on their usual meshes. In our tests on small cells of metals, the k-points left errors of up to 4 meV per atom in the mixing energy.", "Neither end member was found to have moments, and the cell was started with parallel spins on Pt. Another cell, which was started without spin, gave a mixing energy of 10.7 meV per atom, at x = 0.0476. No other start was tried, so a lower state may exist.", "The cell ended with next to no moment.", "The structure is the supercell's average, in PtSe2's symmetry, and the atoms lie up to 0.29 Å from its sites. A learned potential took the relaxation's first steps, and DFT finished it."]}, "run_times": {"this_property": ["r²SCAN+rVV10 single point, 4 runs (3 atoms): from 4 s (700 k-points, light settings) to 6 s (700 k-points, spin-polarised, light settings) on 4 vCPUs, summing to 21 s.", "r²SCAN+rVV10 single point (3 atoms, 1,680 k-points): 15 s on 16 vCPUs (AMD EPYC).", "r²SCAN+rVV10 relaxation, 3 runs (3 atoms): from 8 s (288 k-points, 8 steps) to 38 s (3,888 k-points, 6 steps) on 4 vCPUs (Intel Xeon), summing to 65 s.", "r²SCAN+rVV10 single point with band energies, 3 runs (3 atoms, 864 k-points): from 6 s (bands at 14 k-points) to 18 s (bands at 1,251 k-points) on 4 vCPUs, summing to 34 s.", "r²SCAN+rVV10 single point with density of states (3 atoms, 2,673 k-points): 13 s on 4 vCPUs (Intel Xeon 6975P-C).", "r²SCAN+rVV10+SOC single point with density of states (3 atoms, 2,673 k-points): 25 s on 4 vCPUs (Intel Xeon 6975P-C).", "r²SCAN+rVV10+SOC single point with band energies (3 atoms, 2,673 k-points, bands at 11 k-points): 55 s on 4 vCPUs (Intel Xeon Platinum 8259CL).", "The learned potential PET-MAD, first guess at the structure, which DFT may not use (3 atoms): 11 s on 4 vCPUs (AMD EPYC).", "r²SCAN+rVV10 single point, 5 runs (3 atoms): from 6 s (576 k-points, light settings) to 9 s (576 k-points, spin-polarised, light settings) on 4 vCPUs, summing to 38 s.", "r²SCAN+rVV10 single point, 3 runs: from 16 s (3 atoms, 1,680 k-points) to 5.0 min (63 atoms, 80 k-points) on 16 vCPUs (AMD EPYC), summing to 9.4 min.", "r²SCAN+rVV10 relaxation, 3 runs (3 atoms): from 9 s (288 k-points, 5 steps) to 16 s (648 k-points, 7 steps) on 4 vCPUs (Intel Xeon), summing to 35 s.", "r²SCAN+rVV10 relaxation, 4 runs: from 11 s (3 atoms, 3,600 k-points, 7 steps) to 14 min (63 atoms, 48 k-points, spin-polarised, 8 steps) on 16 vCPUs (AMD EPYC), summing to 33 min.", "r²SCAN+rVV10 single point with band energies, 2 runs (3 atoms, 847 k-points): 7 s (bands at 26 k-points) and 11 s (bands at 348 k-points) on 4 vCPUs.", "r²SCAN+rVV10 single point with band energies (3 atoms, 847 k-points, bands at 1,356 k-points): 8 s on 16 vCPUs (AMD EPYC).", "The learned potential PET-OMat, relaxations of the shaken end members, with the choice of their supercell (63 atoms): 26 s on 4 vCPUs (AMD EPYC).", "icet and the learned potential PET-OMat, search for a special quasirandom structure, and its relaxation to start DFT from (63 atoms): 1.8 min on 4 vCPUs (AMD EPYC).", "Together these used 12 vCPU-hours.", "Of these, the runs added for a random alloy's supercell (methods run: r²SCAN+rVV10, a learned potential) used 12 vCPU-hours.", "A calculation may also rest on runs that weren't added for it.", "Its runs, timed or not, include those on its pure end members."]}}